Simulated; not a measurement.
{"series": "on amorphous SiO₂ with 4.1 OH per nm²: first SiMe₂L₂ binds at O–H and loses L as HL; and in this step H₂O replaces the grafted group's L with OH, releasing HL", "what_changes": "the ligand L", "about": "These values are gathered from the members' own records, and the series may have further members that aren't given here. A pair of members is compared in the methods that have both. The methods disagree on it if two put it in opposite orders, each by more than any stated margin, and it's otherwise too close to tell if one is within that margin. Signs are counted likewise. A percentage is null where the mean size is within the margin. Agreement between methods doesn't show that they're right.", "quantities": [{"quantity": "the adsorption energy, in eV", "methods_and_checks": ["Plane-wave PAW DFT on slabs in the DFT code, with no zero-point terms. A learned potential proposed the structures, r²SCAN+rVV10 converged them, and any other method is a single point on those. This sort of step missed our check against measurements. Against 4 measured apparent activation energies, of silanes with silica's OH and of water with Al–CH₃, with zero-point terms added, r²SCAN+rVV10 was off by 0.27 eV on average (31% of their mean size), and too low in 2. On the same structures the error was 0.26 eV (30%) in HSE06-D3(BJ), 0.28 eV (33%) in rev-vdW-DF2, 0.48 eV (56%) in RPBE. Of 5 differences over 0.3 eV between those cases, r²SCAN+rVV10 had the right sign in 3, and was off by 0.45 eV (55%) on average. One reference was measured in supercritical CO₂, and one is our slope through two measured rates. No barrier of a metal precursor, or on a nitride, was checked. As a rough test of energies, one molecule's ligand exchanges in r²SCAN+rVV10 released this share of a whole cycle's measured heat, which includes the film's condensation: 72% for Al₂O₃. RPBE has no dispersion term, so can put a state that dispersion binds, as it does a large adsorbed molecule, far too high. The methods' agreement is therefore also counted without it. A value “on a cluster” is a hybrid's on the slab, corrected to the named method on a cluster that is cut from it, and so isn't independent of that hybrid's."], "members": [{"member": "H", "note": "It lies at whichever site of one amorphous patch its own search chose, so a difference from another member can be that of their sites.", "r²SCAN+rVV10": -0.52, "CCSD(T) on a cluster": -0.48, "HSE06-D3(BJ)": -0.48, "rev-vdW-DF2": -0.47, "RPBE": -0.26, "ωB97M-V": -0.5}, {"member": "NMe₂", "note": "Its own record lists a doubt. Its path starts with one bond already parted, for which no saddle was located. It lies at whichever site of one amorphous patch its own search chose, so a difference from another member can be that of their sites.", "r²SCAN+rVV10": -0.58, "CCSD(T) on a cluster": -0.51, "HSE06-D3(BJ)": -0.57, "rev-vdW-DF2": -0.54, "RPBE": -0.34, "ωB97M-V": -0.53}], "agreement": {"margin": 0.03, "all methods but CCSD(T) on a cluster and RPBE": {"on_each_member's_sign": {"agree": 2, "disagree": 0}, "on_each_pair's_order": {"agree": 0, "disagree": 0, "too_close_to_tell": 1}}, "all methods": {"on_each_member's_sign": {"agree": 2, "disagree": 0}, "on_each_pair's_order": {"agree": 0, "disagree": 0, "too_close_to_tell": 1}}, "HSE06-D3(BJ) against r²SCAN+rVV10": {"on_each_member's_sign": {"agree": 2, "disagree": 0}, "on_each_pair's_order": {"agree": 1, "disagree": 0}, "mean_difference": 0.025, "mean_absolute_difference_as_percent_of_the_mean_size": 4.5, "mean_absolute_difference_in_changes_between_members_as_percent_of_their_mean_size": 50.0}, "rev-vdW-DF2 against r²SCAN+rVV10": {"on_each_member's_sign": {"agree": 2, "disagree": 0}, "on_each_pair's_order": {"agree": 1, "disagree": 0}, "mean_difference": 0.045, "mean_absolute_difference_as_percent_of_the_mean_size": 8.2, "mean_absolute_difference_in_changes_between_members_as_percent_of_their_mean_size": 16.7}, "ωB97M-V against r²SCAN+rVV10": {"on_each_member's_sign": {"agree": 2, "disagree": 0}, "on_each_pair's_order": {"agree": 0, "disagree": 0, "too_close_to_tell": 1}, "mean_difference": 0.035, "mean_absolute_difference_as_percent_of_the_mean_size": 6.4, "mean_absolute_difference_in_changes_between_members_as_percent_of_their_mean_size": 50.0}, "CCSD(T) on a cluster against r²SCAN+rVV10": {"on_each_member's_sign": {"agree": 2, "disagree": 0}, "on_each_pair's_order": {"agree": 0, "disagree": 0, "too_close_to_tell": 1}, "mean_difference": 0.055, "mean_absolute_difference_as_percent_of_the_mean_size": 10.0, "mean_absolute_difference_in_changes_between_members_as_percent_of_their_mean_size": 50.0}, "RPBE against r²SCAN+rVV10": {"on_each_member's_sign": {"agree": 2, "disagree": 0}, "on_each_pair's_order": {"agree": 1, "disagree": 0}, "mean_difference": 0.25, "mean_absolute_difference_as_percent_of_the_mean_size": 45.5, "mean_absolute_difference_in_changes_between_members_as_percent_of_their_mean_size": 33.3}}}, {"quantity": "the reaction energy, in eV", "methods_and_checks": ["Plane-wave PAW DFT on slabs in the DFT code, with no zero-point terms. A learned potential proposed the structures, r²SCAN+rVV10 converged them, and any other method is a single point on those. This sort of step missed our check against measurements. Against 4 measured apparent activation energies, of silanes with silica's OH and of water with Al–CH₃, with zero-point terms added, r²SCAN+rVV10 was off by 0.27 eV on average (31% of their mean size), and too low in 2. On the same structures the error was 0.26 eV (30%) in HSE06-D3(BJ), 0.28 eV (33%) in rev-vdW-DF2, 0.48 eV (56%) in RPBE. Of 5 differences over 0.3 eV between those cases, r²SCAN+rVV10 had the right sign in 3, and was off by 0.45 eV (55%) on average. One reference was measured in supercritical CO₂, and one is our slope through two measured rates. No barrier of a metal precursor, or on a nitride, was checked. As a rough test of energies, one molecule's ligand exchanges in r²SCAN+rVV10 released this share of a whole cycle's measured heat, which includes the film's condensation: 72% for Al₂O₃. RPBE has no dispersion term, so can put a state that dispersion binds, as it does a large adsorbed molecule, far too high. The methods' agreement is therefore also counted without it. A value “on a cluster” is a hybrid's on the slab, corrected to the named method on a cluster that is cut from it, and so isn't independent of that hybrid's."], "members": [{"member": "H", "note": "It lies at whichever site of one amorphous patch its own search chose, so a difference from another member can be that of their sites.", "r²SCAN+rVV10": -1.4, "HSE06-D3(BJ)": -1.24, "rev-vdW-DF2": -1.31, "RPBE": -0.99, "ωB97M-V": -1.34}, {"member": "NMe₂", "note": "Its own record lists a doubt. It lies at whichever site of one amorphous patch its own search chose, so a difference from another member can be that of their sites.", "r²SCAN+rVV10": -0.43, "CCSD(T) on a cluster": -0.41, "HSE06-D3(BJ)": -0.42, "rev-vdW-DF2": -0.38, "RPBE": -0.7, "ωB97M-V": -0.43}], "agreement": {"margin": 0.03, "all methods but RPBE and CCSD(T) on a cluster": {"on_each_member's_sign": {"agree": 2, "disagree": 0}, "on_each_pair's_order": {"agree": 1, "disagree": 0}}, "all methods": {"on_each_member's_sign": {"agree": 2, "disagree": 0}, "on_each_pair's_order": {"agree": 1, "disagree": 0}}, "HSE06-D3(BJ) against r²SCAN+rVV10": {"on_each_member's_sign": {"agree": 2, "disagree": 0}, "on_each_pair's_order": {"agree": 1, "disagree": 0}, "mean_difference": 0.085, "mean_absolute_difference_as_percent_of_the_mean_size": 9.3, "mean_absolute_difference_in_changes_between_members_as_percent_of_their_mean_size": 15.5}, "rev-vdW-DF2 against r²SCAN+rVV10": {"on_each_member's_sign": {"agree": 2, "disagree": 0}, "on_each_pair's_order": {"agree": 1, "disagree": 0}, "mean_difference": 0.07, "mean_absolute_difference_as_percent_of_the_mean_size": 7.7, "mean_absolute_difference_in_changes_between_members_as_percent_of_their_mean_size": 4.1}, "ωB97M-V against r²SCAN+rVV10": {"on_each_member's_sign": {"agree": 2, "disagree": 0}, "on_each_pair's_order": {"agree": 1, "disagree": 0}, "mean_difference": 0.03, "mean_absolute_difference_as_percent_of_the_mean_size": 3.3, "mean_absolute_difference_in_changes_between_members_as_percent_of_their_mean_size": 6.2}, "RPBE against r²SCAN+rVV10": {"on_each_member's_sign": {"agree": 2, "disagree": 0}, "on_each_pair's_order": {"agree": 1, "disagree": 0}, "mean_difference": 0.07, "mean_absolute_difference_as_percent_of_the_mean_size": 37.2, "mean_absolute_difference_in_changes_between_members_as_percent_of_their_mean_size": 70.1}}}]}